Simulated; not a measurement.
{"formula": "KPbYBr6", "space_group": "P-31c", "property": "effective masses", "method": {"name": "r²SCAN+rVV10 without spin–orbit coupling or phonons, as the bare bands' conductivity masses, averaged over each edge's carriers at 300 K", "program": "The DFT code and BoltzTraP2 26.3.1"}, "notes": ["A carrier's mass is the harmonic mean over directions.", "The distance to the next band is the least at one k-point, among the states within 0.1 eV of the edge.", "Spin–orbit coupling on its heavy atoms can change the masses markedly.", "Coordinates of k are in the reciprocal axes of the conventional cell.", "The remaining notes are on the crystal's structure and ground state.", "The gap of a halide in r²SCAN+rVV10 is typically 25 to 35% too narrow, by our tests.", "With spin–orbit coupling a gap in r²SCAN+rVV10 is usually too narrow, so it needn't be nearer the real one than the gap without."], "caution": "Some of these results are doubtful; see the notes after them.", "structure": {"cell": {"a": 7.538, "c": 13.392}, "sites": [["K", "2b", 0, 0, 0], ["Pb", "2c", "1/3", "2/3", 0.25], ["Y", "2d", "2/3", "1/3", 0.25], ["Br", "12i", 0.0224, 0.3745, 0.6285]], "relaxed_in": "r²SCAN+rVV10", "starting_structure": "a calculated one from the Alexandria database"}, "values": {"electron_mass_mₑ": 7.1, "electron_masses_by_direction_mₑ": {"in the ab plane": 7.2, "along c": 6.8}, "electron_density_of_states_mass_mₑ": 8.4, "effective_density_of_conduction_states_at_300_K_per_cm3": 6.1e+20, "conduction_bottom_at": "Γ", "distance_to_the_next_conduction_band_eV": 0.0, "hole_mass_mₑ": 6.1, "hole_masses_by_direction_mₑ": {"in the ab plane": 5.7, "along c": 7.0}, "hole_density_of_states_mass_mₑ": 11, "effective_density_of_valence_states_at_300_K_per_cm3": 8.9e+20, "valence_top_at": "near k = (0.37, −0.19, 0.03)", "distance_to_the_next_valence_band_eV": 0.0}, "ground_state": {"method": "r²SCAN+rVV10", "program": "dft", "energy_above_hull_meV_per_atom": 25, "magnetic_order": "none"}, "notes_on_the_results": {"notes": ["With spin–orbit coupling the conduction bottom is at a point near k = (0.33, 0.33, 0.25), so the electrons' masses may differ from these."], "on_the_method": {"known_error": "We have no test on bands as narrow as its electrons' and holes', whose masses depend strongly on the functional, and whose real carriers often hop as small polarons."}}, "run_times": {"this_property": ["r²SCAN+rVV10 single point with band energies, 5 runs (18 atoms, 18 k-points): from 5 s (bands at 17 k-points) to 72 s (bands at 320 k-points) on 16 vCPUs, summing to 2.5 min.", "r²SCAN+rVV10 single point with band energies (18 atoms, 18 k-points, bands at 1 k-point): 14 s on 4 vCPUs (Intel Xeon).", "BoltzTraP2, band interpolation and Boltzmann transport (18 atoms, 15 bands, 223 irreducible k-points): 6 s on 4 vCPUs (AMD EPYC).", "Together these used 41 vCPU-minutes."]}}